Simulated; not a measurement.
{"formula": "LiGaV4O8", "space_group": "I-4", "property": "magnetocrystalline anisotropy and orbital moments", "method": {"name": "r²SCAN with spin–orbit coupling, in the projected form, by second variation, without the spins' canting", "program": "dft", "known_error": "Our tests hardly cover such a crystal, and so don't give its error. r²SCAN has no unique form for spins that can tilt. On 60 random magnets with small cells, in the DFT code but with older PAW data and coarser k-meshes, the spin–orbit part in its multicollinear form, which we trust less, differed from the projected form's by a median of 21%, and had the other sign for 6."}, "notes": ["Spin–orbit coupling is added to the collinear state by second variation. In r²SCAN the spin moments within atomic spheres are V ±1.40 μB. This calculation leaves out the U, so its moments and gap differ from the ground state's. Without spin–orbit coupling, and on a rough k-mesh, the gap is about 0.7 eV.", "The remaining notes are on the crystal's structure and ground state.", "In our tests on oxides, the gap in r²SCAN with a U missed measured ones by 0.5 eV on average, and was about as often too wide as too narrow.", "r²SCAN+U can choose the wrong magnetic order, or give one to a crystal that really has none.", "With a U, an order of the d orbitals can distort a crystal far more than it really does."], "caution": "Some of these results are doubtful; see the notes after them.", "structure": {"cell": {"a": 5.921, "c": 8.261}, "sites": [["Li", "2a", 0, 0, 0], ["Ga", "2c", 0, 0.5, 0.25], ["V", "8g", 0.0002, 0.2564, 0.6296], ["O", "8g", 0.0054, 0.2408, 0.3806], ["O", "8g", 0.009, 0.7306, 0.8646]], "relaxed_in": "r²SCAN+U (U = 1 eV on V)", "starting_structure": "a guess, made by putting other elements into another crystal's structure, and relaxing or resizing it with learned potentials"}, "values": {"anisotropy_constant_MJ_per_m3": 0.25, "anisotropy_energy_meV_per_magnetic_atom": 0.057, "easy_axis": "c", "hard_axis": "[1 0.63 0]", "direction_is_clear_of_the_known_error": null, "orbital_moments_μB": {"spins along c": {"V": -0.033}, "spins along [−0.63 1 0]": {"V": -0.023}}}, "ground_state": {"method": "r²SCAN+U", "program": "dft", "energy_above_hull_meV_per_atom": 3, "magnetic_order": "antiferromagnetic"}, "notes_on_the_results": {"notes": ["In the calculated order, spins are parallel out to 2.83 Å, and opposed in all of the V–V pairs at 2.87 Å and in all at 2.88 Å. The real crystal's pattern can be another.", "These values may be far off, even in sign, since it is an insulator whose V has 2 of one spin's d orbitals, and none of the other's, over 80% full.", "The easiest direction comes out as c. Spins along [−0.63 1 0] cost 0.057 meV per magnetic atom more, and along [1 0.63 0], the hardest, 0.073. The barrier between the first two is K = 0.253 MJ/m³. In our tests on insulators semilocal functionals have missed by as much as this K, so which direction is easiest is in some doubt.", "In meV per magnetic atom, the energy along [−0.63 1 0] less that along c is made of +0.047 from spin–orbit coupling in second variation and +0.010 from the dipolar fields between the atoms (without a sample's shape). Half the change in each element's spin–orbit energy is Li +0.000, Ga +0.000, V +0.045, O +0.002. That splits what two elements cause together equally between them, and would add up to the first part if second order were exact.", "Orbital moments are means over a site's atoms, projected on orthogonalised (Löwdin) atomic orbitals, in second variation, and positive where parallel to the atom's spin.", "The dipolar part is summed over the spin density of the run without spin–orbit coupling. It leaves out each atom's field on itself, taking an atom to be all the points that lie nearest to it.", "In its projected form, r²SCAN sees the spin density only along the direction that is being tested, so a tilt of the spins away from that direction has no exchange field. Symmetry lets the spins cant when they lie along some of these directions. The projected form leaves out the energy of that canting, which can exceed the whole anisotropy, and reverse its sign. Second variation in the multicollinear form, which includes canting but can also give an ion a false anisotropy, above all one of spin ½, would make the whole energy along [−0.63 1 0] less that along c +0.004 meV per magnetic atom, in place of +0.057.", "The finest k-mesh has 480 points, with a smearing of 0.05 eV. The directions are compared by their free energies at that smearing. The PAW data and the cutoff, of 594 eV, are the defaults of the DFT code.", "The anisotropy is for 0 K, and includes the dipolar energy. We haven't tested the orbital moments against measurements. The anisotropy belongs to the distorted crystal, and can be quite different in space group F-43m, with which the relaxation began.", "The remaining notes are on the crystal's structure and ground state.", "The crystal's relaxation began in space group F-43m with 14 atoms in the primitive cell, and didn't keep that symmetry."]}, "run_times": {"this_property": ["r²SCAN single point, 2 runs (28 atoms, spin-polarised): 18 s (32 k-points) and 32 s (60 k-points) on 8 vCPUs (Intel Xeon).", "NumPy and SciPy, dipolar sum over the spin density: 14 s on 8 vCPUs (Intel Xeon).", "r²SCAN single point with force-theorem magnetic anisotropy, continued from the converged state, 2 runs (28 atoms, 60 k-points, 480-point k-mesh for the non-self-consistent bands, spin-polarised): 8.0 to 9.3 min each on 8 vCPUs (Intel Xeon).", "Together these used 2.4 vCPU-hours."]}}